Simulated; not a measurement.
{"formula": "SrIrN", "space_group": "P4_2/mmc", "property": "plasma frequency and Fermi velocity", "method": {"name": "r²SCAN", "program": "The DFT code and BoltzTraP2 26.3.1", "known_error": "In our tests on 28 metals, its plasma frequencies missed the measured ones by 13% in the median and were mostly too high, most of all in the magnets Fe and FeSn, at 1.7 and 2.6 times the measured."}, "notes": ["BoltzTraP2 interpolated the bands from 192 irreducible k-points. The sums over the Fermi surface are at 300 K, without spin–orbit coupling. The plasma frequency is Drude's, unscreened. All electrons are taken to have one mean free path λ, which isn't calculated. Correlations that make electrons heavier are left out."], "structure": {"cell": {"a": 3.752, "c": 7.915}, "sites": [["Sr", "2e", 0, 0, 0.25], ["Ir", "2b", 0.5, 0.5, 0], ["N", "2c", 0, 0.5, 0]], "relaxed_in": "r²SCAN", "starting_structure": "a calculated one from the Alexandria database"}, "values": {"plasma_frequency_eV": 5.54, "rms_fermi_velocity_1e5_m_per_s": 9.16, "resistivity_times_mean_free_path_1e-16_ohm_m2": 14.9, "lowest_plasma_frequency_eV": 1.25, "highest_plasma_frequency_eV": 6.72, "resistivity_times_mean_free_path_along_best_axis_1e-16_ohm_m2": 10.1, "resistivity_times_mean_free_path_along_worst_axis_1e-16_ohm_m2": 227}, "ground_state": {"method": "r²SCAN", "program": "dft", "energy_above_hull_meV_per_atom": 0, "magnetic_order": "none"}, "notes_on_the_results": {"notes": ["The plasma frequency is 6.72 eV in the ab plane and 1.25 along c, with a root mean square of 5.54. On their own k-mesh, these sums have 0.26 states per eV and atom at the Fermi level.", "The resistivity times λ is 10.1 × 10⁻¹⁶ Ω m² in the ab plane and 227 along c, with a harmonic mean of 14.9."]}, "run_times": {"this_property": ["r²SCAN single point with band energies, 3 runs (6 atoms, 384 k-points): from 13 s (bands at 75 k-points) to 19 s (bands at 320 k-points) on 4 vCPUs (AMD EPYC), summing to 45 s.", "BoltzTraP2, band interpolation and Boltzmann transport, 2 runs (6 atoms, 6 bands): 12 s (75 irreducible k-points) and 13 s (192 irreducible k-points) on 4 vCPUs (AMD EPYC).", "Together these used 4.7 vCPU-minutes."]}}